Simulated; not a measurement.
{"formula": "Cs2PbBrCl3", "space_group": "I4mm", "property": "band gap", "method": {"name": "HSE06, without phonons or spin–orbit coupling, but for the values that name the coupling", "program": "dft", "known_error": "In our tests on ten halides of Tl or Pb, HSE06 without spin–orbit coupling missed the measured gap by 0.3 eV on average, either way."}, "notes": ["The change that spin–orbit coupling makes to the gap is from HSE06 made self-consistent with it.", "If this is a halide perovskite, its gap with the coupling is far too narrow: in our tests by 0.5 eV with germanium, and in static cubic cells by 1.1 to 2.1 with tin and 1.5 with lead.", "Coordinates of k are in the reciprocal axes of the conventional cell."], "structure": {"cell": {"a": 5.595, "c": 17.595}, "sites": [["Cs", "2a", 0, 0, 0], ["Cs", "2a", 0, 0, 0.2755], ["Pb", "2a", 0, 0, 0.6305], ["Br", "2a", 0, 0, 0.802], ["Cl", "2a", 0, 0, 0.4697], ["Cl", "4b", 0, 0.5, 0.1339]], "relaxed_in": "r²SCAN+rVV10", "starting_structure": "a calculated one from the Open Quantum Materials Database"}, "values": {"band_gap_eV": 3.26, "gap_type": "direct", "valence_top_at": "zone-boundary point k = (0.5, 0.5, 0)", "conduction_bottom_at": "zone-boundary point k = (0.5, 0.5, 0)", "least_direct_gap_eV": 3.26, "band_gap_with_spin_orbit_eV": 2.34, "least_direct_gap_with_spin_orbit_eV": 2.34}, "ground_state": {"method": "r²SCAN+rVV10", "program": "dft", "energy_above_hull_meV_per_atom": 22, "band_gap_eV": 2.86, "band_gap_with_spin_orbit_eV": 1.96, "magnetic_order": "none"}, "run_times": {"this_property": ["HSE06 single point with band energies, 2 runs (7 atoms, bands at 1 k-point): 12 s (32 k-points) and 12 s (3×3×3 k-mesh) on 16 vCPUs (Intel Xeon).", "HSE06+SOC single point with band energies (7 atoms, 3×3×3 k-mesh, bands at 1 k-point): 60 s on 16 vCPUs (Intel Xeon).", "Together these used 22 vCPU-minutes."]}}